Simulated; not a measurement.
{"formula": "YAg5Te4", "space_group": "Immm", "property": "band gap under pressure", "method": {"name": "r²SCAN+rVV10, from cells of slightly less and more volume with the shape and atoms relaxed, at 0 K", "program": "dft", "known_error": "In our tests of r²SCAN on nine mostly stiff crystals without moments, the gap's dE/d ln V was on average 1.0 eV from the measured one and its dE/dP 7 meV per GPa, though a soft crystal's error per GPa can be many times that."}, "notes": ["The slopes leave out spin–orbit coupling, which can change them.", "The remaining notes are on the crystal's structure and ground state.", "r²SCAN+rVV10 puts Cu's and Ag's filled d levels too high, so such a compound's gap is typically 0.6 to 1.1 eV too narrow, and can close."], "caution": "Some of these results are doubtful; see the notes after them.", "structure": {"cell": {"a": 4.428, "b": 8.355, "c": 14.779}, "sites": [["Ag", "2a", 0, 0, 0], ["Ag", "8l", 0, 0.2164, 0.3124], ["Y", "2d", 0.5, 0, 0.5], ["Te", "4h", 0, 0.2666, 0.5], ["Te", "4j", 0.5, 0, 0.2886]], "relaxed_in": "r²SCAN+rVV10", "starting_structure": "a calculated one from the Alexandria database"}, "values": {"gap_slope_with_pressure_meV_per_GPa": 4.9, "gap_slope_with_log_volume_eV": -0.26, "least_direct_gap_slope_with_log_volume_eV": -0.26, "hydrostatic_bulk_modulus_GPa": 52.9}, "ground_state": {"method": "r²SCAN+rVV10", "program": "dft", "energy_above_hull_meV_per_atom": 90, "band_gap_eV": 0.32, "band_gap_with_spin_orbit_eV": 0.25, "magnetic_order": "none"}, "notes_on_the_results": {"notes": ["With 1% less and more volume (steps of 0.01 in ln V), and the shape and atoms relaxed, the pressure changes by +0.54 and −0.52 GPa, which is a bulk modulus of 52.9 GPa. Each 1% of volume changes a by 0.29%, b by 0.23% and c by 0.48%.", "The r²SCAN+rVV10 gap changes by +2 meV when squeezed and by −3 meV when stretched, so dE/d ln V is −0.26 eV and dE/dP is 4.9 meV per GPa.", "The gap stays direct, so the least direct gap has nearly the same slope.", "In this method a strain lowers the structure's energy, so it is mechanically unstable, and these results are for it with its symmetry kept.", "A slope of under 1 eV in the volume is within the method's error, so even its sign is unsure."]}, "run_times": {"this_property": ["r²SCAN+rVV10 relaxation in a fixed cell, 8 runs (10 atoms, 135 k-points): from 8 s (1 step) to 16 s (4 steps) on 16 vCPUs (AMD EPYC), summing to 87 s.", "r²SCAN+rVV10 single point with band energies, 3 runs (10 atoms, 96 k-points, bands at 33 k-points): 15 to 16 s each on 4 vCPUs (AMD EPYC), summing to 46 s.", "Together these used 26 vCPU-minutes."]}}